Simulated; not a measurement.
{"material": "Al₀.₆₂₅Ga₀.₃₇₅N/AlN on AlN(10−10)", "family": "junctions of wurtzite nitrides and oxides", "design": {"substrate": "AlN", "face": "10-10", "first": "Al0.625Ga0.375N", "second": "AlN"}, "junction": "Al₀.₆₂₅Ga₀.₃₇₅N/AlN on AlN(10−10)", "substrate": "AlN", "face": "10-10", "method": "VASP. Each layer is strained to the substrate's lattice and relaxed in r²SCAN+rVV10. Its band edges are HSE06's, plus the shift that spin–orbit coupling gives the valence edge in r²SCAN. A superlattice of the two, relaxed in r²SCAN, lines them up. An alloy's conduction edge is the centre of its lowest unfolded valley.", "check_against_measurements": {"summary": "Against ten measured wurtzite junctions, all with GaN or ZnO as one side, changes in the barrier for holes were worse than predicting none. That comes from ScAlN on GaN, which missed a second-hand value (Jin et al., 2020, as quoted by Lonergan et al., 2026) by 0.79 eV. Our DFT code gives the same barrier within 0.01, and the cause is unchecked. Scandium was left out of these rules after that was seen. The other nine missed by 0.07 on average, where their measured barriers average only 0.11 and none is over 0.25, so they miss the bar too. Of four barriers for electrons, two came out at about half the measured value, and one at over twice it. Larger barriers are unchecked, and the gaps weren't scored.", "properties": {"barrier for electrons": {"bar": "missed, with only four measured junctions against the six needed, which were 0.18 eV off on barriers that average 0.33", "least_change_taken_as_resolved": "0.35 eV"}, "barrier for holes": {"bar": "missed, with an error in a change of 0.25 eV, or 0.09 without one junction with scandium, where predicting no change has 0.17 and the bar is half of that", "least_change_taken_as_resolved": "0.35 eV"}}, "failed": {"barrier for holes, counting one junction with scandium, which was then left out of the family": "an error in a change of 0.25 eV, against a bar of 0.09 and 0.17 for predicting no change"}}, "limits": "The atoms are at rest and the interfaces abrupt. Each layer is taken as coherent and uniform, whether or not it could be grown so. This method's gaps are mostly too small, by up to about 0.3 eV in cubic III–V compounds, 0.5 in cubic II–VI ones and 0.9 in ZnO, so it can close a narrow gap that is really open. An alloy's small cell can split its top valence bands without any strain, which lifts its valence edge. The small cell also mixes the valleys, so the conduction edge can lie 0.3 eV above the cell's lowest level, and is then uncertain by about 0.1.", "definition": "A barrier is the step in energy that a carrier meets in passing from the first layer into the second, as the mean of the superlattice's two interfaces. For electrons it is the second layer's conduction edge less the first's, and for holes the first layer's valence edge less the second's.", "barriers_eV": {"HSE06": {"electrons": 0.55, "holes": 0.379}, "HSE06 with spin–orbit coupling": {"electrons": 0.55, "holes": 0.378}}, "alignment_as_calculated": "of type I, with both carriers in the first layer", "first_layer": {"material": "Al0.625Ga0.375N", "cell": "one special quasirandom structure of 32 atoms", "unstrained_a_by_Vegards_law_A": 3.132, "mean_strain_in_plane_percent": -1.26, "strain_along_growth_axis_percent": 0.75, "mean_tensile_stress_in_plane_GPa": -5.9, "mean_bond_lengths_A": {"Al–N": 1.881, "Ga–N": 1.93}, "band_gap_eV": {"HSE06": 4.707, "HSE06 with spin–orbit coupling": 4.707}, "HSE06_valleys_above_conduction_edge_eV": {"Γ": [0.0], "U": [1.22, 1.31, 1.22], "K": [1.63], "M": [1.81, 2.18, 1.82]}, "r2SCAN_splitting_of_top_two_valence_bands_by_strain_and_the_cells_low_symmetry_eV": 0.087, "structure_before_relaxing": {"cell_A": [[9.94, 0.0, 0.0], [0.0, 6.204, 0.0], [0.0, -3.102, 5.466]], "symbols": ["Al", "N", "Al", "N", "Al", "N", "Ga", "N", "Al", "N", "Al", "N", "Al", "N", "Ga", "N", "Al", "N", "Ga", "N", "Ga", "N", "Al", "N", "Al", "N", "Ga", "N", "Ga", "N", "Al", "N"], "positions_A": [[1.242, -0.0, 1.822], [3.106, -0.0, 1.822], [3.728, 1.551, 0.911], [0.621, 1.551, 0.911], [1.242, -1.551, 4.555], [3.106, -1.551, 4.555], [3.728, -0.0, 3.644], [0.621, -0.0, 3.644], [1.242, 3.102, 1.822], [3.106, 3.102, 1.822], [3.728, 4.653, 0.911], [0.621, 4.653, 0.911], [1.242, 1.551, 4.555], [3.106, 1.551, 4.555], [3.728, 3.102, 3.644], [0.621, 3.102, 3.644], [6.212, -0.0, 1.822], [8.076, -0.0, 1.822], [8.698, 1.551, 0.911], [5.591, 1.551, 0.911], [6.212, -1.551, 4.555], [8.076, -1.551, 4.555], [8.698, -0.0, 3.644], [5.591, -0.0, 3.644], [6.212, 3.102, 1.822], [8.076, 3.102, 1.822], [8.698, 4.653, 0.911], [5.591, 4.653, 0.911], [6.212, 1.551, 4.555], [8.076, 1.551, 4.555], [8.698, 3.102, 3.644], [5.591, 3.102, 3.644]]}, "structure_after_relaxing": {"cell_A": [[9.94, 0.0, 0.0], [0.0, 6.204, 0.0], [0.0, -3.102, 5.466]], "symbols": ["Al", "N", "Al", "N", "Al", "N", "Ga", "N", "Al", "N", "Al", "N", "Al", "N", "Ga", "N", "Al", "N", "Ga", "N", "Ga", "N", "Al", "N", "Al", "N", "Ga", "N", "Ga", "N", "Al", "N"], "positions_A": [[1.235, -0.0, 1.824], [3.11, -0.0, 1.791], [3.696, 1.551, 0.911], [0.689, 1.551, 0.908], [1.208, -1.551, 4.554], [3.082, -1.551, 4.605], [3.691, -0.0, 3.641], [0.646, 0.0, 3.626], [1.235, 3.102, 1.824], [3.11, 3.102, 1.791], [3.696, 4.653, 0.911], [0.689, 4.653, 0.908], [1.208, 1.551, 4.554], [3.082, 1.551, 4.605], [3.691, 3.102, 3.641], [0.646, 3.102, 3.626], [6.18, 0.0, 1.818], [8.058, -0.001, 1.869], [8.694, 1.55, 0.917], [5.586, 1.551, 0.938], [6.209, -1.549, 4.564], [8.149, -1.551, 4.527], [8.7, -0.0, 3.633], [5.617, 0.001, 3.599], [6.18, 3.102, 1.818], [8.058, 3.101, 1.869], [8.694, 4.652, 0.917], [5.586, 4.653, 0.938], [6.209, 1.553, 4.564], [8.149, 1.551, 4.527], [8.7, 3.102, 3.633], [5.617, 3.103, 3.599]]}}, "second_layer": {"material": "AlN", "cell": "four atoms", "unstrained_a_by_Vegards_law_A": 3.102, "mean_strain_in_plane_percent": 0.0, "strain_along_growth_axis_percent": 0.01, "mean_tensile_stress_in_plane_GPa": 0.0, "mean_bond_lengths_A": {"Al–N": 1.888}, "band_gap_eV": {"HSE06": 5.636, "HSE06 with spin–orbit coupling": 5.635}, "HSE06_valleys_above_conduction_edge_eV": {"Γ": [0.0], "U": [0.67, 0.67, 0.67], "K": [0.71], "M": [1.55, 1.55, 1.55]}, "r2SCAN_splitting_of_top_two_valence_bands_eV": 0.223, "structure_before_relaxing": {"cell_A": [[4.97, 0.0, 0.0], [0.0, 3.102, 0.0], [0.0, -1.551, 2.686]], "symbols": ["Al", "N", "Al", "N"], "positions_A": [[1.242, -0.0, 1.791], [3.106, -0.0, 1.791], [3.728, 1.551, 0.895], [0.621, 1.551, 0.895]]}, "structure_after_relaxing": {"cell_A": [[4.97, 0.0, 0.0], [0.0, 3.102, 0.0], [0.0, -1.551, 2.687]], "symbols": ["Al", "N", "Al", "N"], "positions_A": [[1.226, 0.0, 1.791], [3.123, -0.0, 1.791], [3.711, 1.551, 0.895], [0.638, 1.551, 0.896]]}}, "superlattice_before_relaxing": {"cell_A": [[9.94, 0.0, 0.0], [0.0, 6.204, 0.0], [0.0, 0.0, 21.678]], "symbols": ["Al", "N", "Al", "N", "Al", "N", "Ga", "N", "Al", "N", "Al", "N", "Al", "N", "Ga", "N", "Al", "N", "Ga", "N", "Ga", "N", "Al", "N", "Al", "N", "Ga", "N", "Ga", "N", "Al", "N", "Al", "N", "Al", "N", "Al", "N", "Ga", "N", "Al", "N", "Al", "N", "Al", "N", "Ga", "N", "Al", "N", "Ga", "N", "Ga", "N", "Al", "N", "Al", "N", "Ga", "N", "Ga", "N", "Al", "N", "Al", "N", "Al", "N", "Al", "N", "Al", "N", "Al", "N", "Al", "N", "Al", "N", "Al", "N", "Al", "N", "Al", "N", "Al", "N", "Al", "N", "Al", "N", "Al", "N", "Al", "N", "Al", "N", "Al", "N", "Al", "N", "Al", "N", "Al", "N", "Al", "N", "Al", "N", "Al", "N", "Al", "N", "Al", "N", "Al", "N", "Al", "N", "Al", "N", "Al", "N", "Al", "N", "Al", "N", "Al", "N"], "positions_A": [[1.235, 6.204, 1.824], [3.11, 6.204, 1.791], [3.696, 1.551, 0.911], [0.689, 1.551, 0.908], [1.208, 4.653, 4.554], [3.082, 4.653, 4.605], [3.691, 6.204, 3.641], [0.646, 0.0, 3.626], [1.235, 3.102, 1.824], [3.11, 3.102, 1.791], [3.696, 4.653, 0.911], [0.689, 4.653, 0.908], [1.208, 1.551, 4.554], [3.082, 1.551, 4.605], [3.691, 3.102, 3.641], [0.646, 3.102, 3.626], [6.18, 0.0, 1.818], [8.058, 6.203, 1.869], [8.694, 1.55, 0.917], [5.586, 1.551, 0.938], [6.209, 4.655, 4.564], [8.149, 4.653, 4.527], [8.7, 6.204, 3.633], [5.617, 0.001, 3.599], [6.18, 3.102, 1.818], [8.058, 3.101, 1.869], [8.694, 4.652, 0.917], [5.586, 4.653, 0.938], [6.209, 1.553, 4.564], [8.149, 1.551, 4.527], [8.7, 3.102, 3.633], [5.617, 3.103, 3.599], [1.235, 3.102, 7.29], [3.11, 3.102, 7.256], [3.696, 4.653, 6.376], [0.689, 4.653, 6.373], [1.208, 1.551, 10.019], [3.082, 1.551, 10.07], [3.691, 3.102, 9.106], [0.646, 3.102, 9.091], [1.235, 6.204, 7.29], [3.11, 6.204, 7.256], [3.696, 1.551, 6.376], [0.689, 1.551, 6.373], [1.208, 4.653, 10.019], [3.082, 4.653, 10.07], [3.691, 6.204, 9.106], [0.646, 0.0, 9.091], [6.18, 3.102, 7.284], [8.058, 3.101, 7.335], [8.694, 4.652, 6.383], [5.586, 4.653, 6.404], [6.209, 1.553, 10.029], [8.149, 1.551, 9.992], [8.7, 3.102, 9.099], [5.617, 3.103, 9.064], [6.18, 0.0, 7.284], [8.058, 6.203, 7.335], [8.694, 1.55, 6.383], [5.586, 1.551, 6.404], [6.209, 4.655, 10.029], [8.149, 4.653, 9.992], [8.7, 6.204, 9.099], [5.617, 0.001, 9.064], [1.226, -0.0, 12.722], [3.123, -0.0, 12.722], [3.711, 1.551, 11.826], [0.638, 1.551, 11.827], [1.226, 4.653, 15.409], [3.123, 4.653, 15.409], [3.711, -0.0, 14.513], [0.638, -0.0, 14.513], [1.226, 3.102, 18.096], [3.123, 3.102, 18.095], [3.711, 4.653, 17.2], [0.638, 4.653, 17.2], [1.226, 1.551, 20.782], [3.123, 1.551, 20.782], [3.711, 3.102, 19.886], [0.638, 3.102, 19.887], [1.226, 3.102, 12.722], [3.123, 3.102, 12.722], [3.711, 4.653, 11.826], [0.638, 4.653, 11.827], [1.226, 1.551, 15.409], [3.123, 1.551, 15.409], [3.711, 3.102, 14.513], [0.638, 3.102, 14.513], [1.226, -0.0, 18.096], [3.123, -0.0, 18.095], [3.711, 1.551, 17.2], [0.638, 1.551, 17.2], [1.226, 4.653, 20.782], [3.123, 4.653, 20.782], [3.711, -0.0, 19.886], [0.638, -0.0, 19.887], [6.196, -0.0, 12.722], [8.093, -0.0, 12.722], [8.681, 1.551, 11.826], [5.608, 1.551, 11.827], [6.196, 4.653, 15.409], [8.093, 4.653, 15.409], [8.681, -0.0, 14.513], [5.608, -0.0, 14.513], [6.196, 3.102, 18.096], [8.093, 3.102, 18.095], [8.681, 4.653, 17.2], [5.608, 4.653, 17.2], [6.196, 1.551, 20.782], [8.093, 1.551, 20.782], [8.681, 3.102, 19.886], [5.608, 3.102, 19.887], [6.196, 3.102, 12.722], [8.093, 3.102, 12.722], [8.681, 4.653, 11.826], [5.608, 4.653, 11.827], [6.196, 1.551, 15.409], [8.093, 1.551, 15.409], [8.681, 3.102, 14.513], [5.608, 3.102, 14.513], [6.196, -0.0, 18.096], [8.093, -0.0, 18.095], [8.681, 1.551, 17.2], [5.608, 1.551, 17.2], [6.196, 4.653, 20.782], [8.093, 4.653, 20.782], [8.681, -0.0, 19.886], [5.608, -0.0, 19.887]]}, "superlattice_after_relaxing": {"cell_A": [[9.94, 0.0, 0.0], [0.0, 6.204, 0.0], [0.0, 0.0, 21.678]], "symbols": ["Al", "N", "Al", "N", "Al", "N", "Ga", "N", "Al", "N", "Al", "N", "Al", "N", "Ga", "N", "Al", "N", "Ga", "N", "Ga", "N", "Al", "N", "Al", "N", "Ga", "N", "Ga", "N", "Al", "N", "Al", "N", "Al", "N", "Al", "N", "Ga", "N", "Al", "N", "Al", "N", "Al", "N", "Ga", "N", "Al", "N", "Ga", "N", "Ga", "N", "Al", "N", "Al", "N", "Ga", "N", "Ga", "N", "Al", "N", "Al", "N", "Al", "N", "Al", "N", "Al", "N", "Al", "N", "Al", "N", "Al", "N", "Al", "N", "Al", "N", "Al", "N", "Al", "N", "Al", "N", "Al", "N", "Al", "N", "Al", "N", "Al", "N", "Al", "N", "Al", "N", "Al", "N", "Al", "N", "Al", "N", "Al", "N", "Al", "N", "Al", "N", "Al", "N", "Al", "N", "Al", "N", "Al", "N", "Al", "N", "Al", "N", "Al", "N", "Al", "N"], "positions_A": [[1.239, 6.204, 1.829], [3.118, 6.204, 1.778], [3.71, 1.551, 0.899], [0.69, 1.551, 0.918], [1.217, 4.653, 4.554], [3.091, 4.653, 4.599], [3.698, 6.204, 3.633], [0.655, 0.0, 3.629], [1.239, 3.102, 1.829], [3.118, 3.102, 1.778], [3.71, 4.653, 0.899], [0.69, 4.653, 0.918], [1.217, 1.551, 4.554], [3.091, 1.551, 4.599], [3.698, 3.102, 3.633], [0.655, 3.102, 3.629], [6.185, 0.0, 1.804], [8.064, 6.204, 1.874], [8.685, 1.551, 0.912], [5.604, 1.551, 0.903], [6.217, 4.653, 4.555], [8.158, 4.653, 4.529], [8.709, 6.204, 3.634], [5.624, -0.0, 3.588], [6.185, 3.102, 1.804], [8.064, 3.102, 1.874], [8.685, 4.653, 0.912], [5.604, 4.653, 0.903], [6.217, 1.551, 4.555], [8.158, 1.551, 4.529], [8.709, 3.102, 3.634], [5.624, 3.102, 3.588], [1.243, 3.102, 7.286], [3.119, 3.102, 7.253], [3.705, 4.653, 6.372], [0.698, 4.653, 6.371], [1.2, 1.551, 10.011], [3.078, 1.551, 10.07], [3.695, 3.102, 9.106], [0.65, 3.102, 9.081], [1.243, 6.204, 7.286], [3.119, 6.204, 7.253], [3.705, 1.551, 6.372], [0.698, 1.551, 6.371], [1.2, 4.653, 10.011], [3.078, 4.653, 10.07], [3.695, 6.204, 9.106], [0.65, 0.0, 9.081], [6.187, 3.102, 7.28], [8.065, 3.102, 7.34], [8.703, 4.653, 6.386], [5.594, 4.653, 6.398], [6.224, 1.551, 10.026], [8.171, 1.551, 10.023], [8.705, 3.102, 9.107], [5.626, 3.102, 9.062], [6.187, 0.0, 7.28], [8.065, 6.204, 7.34], [8.703, 1.551, 6.386], [5.594, 1.551, 6.398], [6.224, 4.653, 10.026], [8.171, 4.653, 10.023], [8.705, 6.204, 9.107], [5.626, 0.0, 9.062], [1.222, -0.0, 12.718], [3.114, -0.0, 12.734], [3.695, 1.551, 11.839], [0.636, 1.551, 11.819], [1.218, 4.653, 15.41], [3.115, 4.653, 15.415], [3.703, -0.0, 14.52], [0.63, 0.0, 14.512], [1.218, 3.102, 18.101], [3.114, 3.102, 18.099], [3.703, 4.653, 17.205], [0.631, 4.653, 17.203], [1.231, 1.551, 20.793], [3.124, 1.551, 20.783], [3.705, 3.102, 19.888], [0.632, 3.102, 19.898], [1.222, 3.102, 12.718], [3.114, 3.102, 12.734], [3.695, 4.653, 11.839], [0.636, 4.653, 11.819], [1.218, 1.551, 15.41], [3.115, 1.551, 15.415], [3.703, 3.102, 14.52], [0.63, 3.102, 14.512], [1.218, 0.0, 18.101], [3.114, -0.0, 18.099], [3.703, 1.551, 17.205], [0.631, 1.551, 17.203], [1.231, 4.653, 20.793], [3.124, 4.653, 20.783], [3.705, -0.0, 19.888], [0.632, 0.0, 19.898], [6.191, 0.0, 12.736], [8.087, -0.0, 12.717], [8.689, 1.551, 11.828], [5.589, 1.551, 11.862], [6.189, 4.653, 15.416], [8.086, 4.653, 15.406], [8.674, -0.0, 14.511], [5.601, 0.0, 14.524], [6.189, 3.102, 18.1], [8.087, 3.102, 18.089], [8.674, 4.653, 17.196], [5.6, 4.653, 17.206], [6.18, 1.551, 20.784], [8.071, 1.551, 20.748], [8.677, 3.102, 19.877], [5.597, 3.102, 19.889], [6.191, 3.102, 12.736], [8.087, 3.102, 12.717], [8.689, 4.653, 11.828], [5.589, 4.653, 11.862], [6.189, 1.551, 15.416], [8.086, 1.551, 15.406], [8.674, 3.102, 14.511], [5.601, 3.102, 14.524], [6.189, 0.0, 18.1], [8.087, -0.0, 18.089], [8.674, 1.551, 17.196], [5.6, 1.551, 17.206], [6.18, 4.653, 20.784], [8.071, 4.653, 20.748], [8.677, -0.0, 19.877], [5.597, 0.0, 19.889]]}, "run_times": ["r²SCAN+rVV10 relaxation of a strained layer in VASP, 2 runs (4 to 32 atoms): 80 to 1,017 s each on 16 vCPUs (AMD EPYC).", "r²SCAN and HSE06 levels of a strained layer in VASP, 2 runs (4 to 32 atoms): 66 to 1,171 s each on 16 vCPUs (AMD EPYC, Intel Xeon).", "r²SCAN levels of a strained layer, without and with spin–orbit coupling, in VASP, 2 runs (4 to 32 atoms): 36 to 443 s each on 16 vCPUs (AMD EPYC).", "r²SCAN relaxation of the superlattice in VASP (128 atoms): 577 s on 60 vCPUs (AMD EPYC)."]}